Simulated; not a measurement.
{"formula": "Rb4P2S6·6H2O", "space_group": "P2_1/c", "property": "surface energy and band edges", "of": {"face": "(1 1 -1)", "termination": "4 H (out of RbS2H4), with O at 0.40 Å, O (out of RbO) at 0.52 Å, Rb at 1.89 Å, Rb (out of RbO) at 2.10 Å, RbS2 (out of RbS2H4) at 2.62 Å and H at 2.90 Å beneath it as cut"}, "method": {"name": "r²SCAN on a slab, with HSE06 for the band edges that are marked so", "program": "dft", "known_error": "In our tests on ten faces, ionisation energies were on average 0.4 eV off in HSE06 and 0.8 in r²SCAN, and up to 1.1 and 1.7 too low (MgO), and seven faces' affinities 0.3 and 0.4 eV off on average, and up to 0.9 and 1.2; the surface energy is untested."}, "notes": ["The band edges are the crystal's own, and leave out the face's states in the gap.", "The cut isn't flat, but goes round some atoms.", "The slab is bare and stoichiometric. A learned potential (PET-OMat) chose its cut and starting positions, from which r²SCAN relaxed it, with its middle held. A reconstruction may have been missed.", "The remaining notes are on the crystal's structure and ground state.", "The gap in r²SCAN is typically 20 to 30% too narrow, by our tests."], "caution": "Some of these results are doubtful; see the notes after them.", "values": {"surface_energy_J_per_m2": 0.23, "ionisation_energy_eV": 4.39, "electron_affinity_eV": 0.56, "ionisation_energy_hse06_eV": 4.84, "electron_affinity_hse06_eV": 0.28, "filled_surface_states_above_valence_top_eV": 0.19, "tensile_surface_stress_averaged_over_directions_N_per_m": 0.2, "outer_atoms_move_out_from_slab_middle_A": {"H": {"least": -1.96, "greatest": 0.09}}}, "structure": {"cell": {"a": 9.101, "b": 12.833, "c": 9.164, "beta": 114.94}, "sites": [["Rb", "4e", 0.1077, 0.1881, 0.1766], ["Rb", "4e", 0.3516, 0.6343, 0.8984], ["H", "4e", 0.2214, 0.5507, 0.4722], ["H", "4e", 0.3734, 0.6238, 0.5455], ["H", "4e", 0.3956, 0.0304, 0.1647], ["H", "4e", 0.3796, 0.1553, 0.8321], ["H", "4e", 0.4121, 0.158, 0.0141], ["H", "4e", 0.4565, 0.605, 0.2532], ["P", "4e", 0.1127, 0.5007, 0.1179], ["O", "4e", 0.2951, 0.5848, 0.5718], ["O", "4e", 0.4253, 0.1023, 0.2036], ["O", "4e", 0.4432, 0.1904, 0.9345], ["S", "4e", 0.0466, 0.0585, 0.7867], ["S", "4e", 0.1819, 0.652, 0.1584], ["S", "4e", 0.2728, 0.0914, 0.5773]], "relaxed_in": "r²SCAN", "starting_structure": "a calculated one from the Materials Project", "slab": {"atoms": 180, "thickness_A": 19.8, "surface_cell": {"a": 9.82, "b": 15.73, "gamma": 108.0}}}, "ground_state": {"method": "r²SCAN", "program": "dft", "energy_above_hull_meV_per_atom": 6, "magnetic_order": "none"}, "notes_on_the_results": {"notes": ["Relaxing moves H atoms by up to 2.8 Å, so the values are of a face that has rearranged, and may no longer end as it was cut.", "The cut breaks 10.9 Rb–S (3.35 to 3.76 Å) bonds per nm², besides 2.7 Rb–O (3.72 Å) contacts and 5.4 H···O (1.76 to 1.83 Å) and 2.7 H···S (2.26 to 2.35 Å) hydrogen bonds, for the two new faces together.", "Another cut of this face, which the learned potential puts about as low or lower, wasn't calculated to the end or failed a check."]}, "run_times": {"this_property": ["The learned potential PET-OMat, first guess at the structure, which DFT may not use (60 atoms): 14 s on 4 vCPUs (AMD EPYC).", "The learned potential PET-OMat, screening and relaxations of candidate slabs, 4 runs: from 4.2 min (at most 128 atoms, 1 face) to 18 min (at most 200 atoms, 6 faces) on 16 vCPUs, summing to 42 min.", "r²SCAN relaxation in a fixed cell, 9 runs (4 k-points, cell with vacuum): from 47 s (120 atoms, 7 steps) to 3.2 min (120 atoms, 15 steps) on 16 vCPUs, summing to 15 min.", "r²SCAN single point, 16 runs: from 12 s (60 atoms, 18 k-points) to 1.8 min (180 atoms, 6 k-points, cell with vacuum) on 16 vCPUs, summing to 9.8 min.", "r²SCAN single point with band energies, 6 runs: from 9 s (60 atoms, 8 k-points, bands at 1 k-point) to 3.8 min (180 atoms, 6 k-points, bands at 14 k-points, cell with vacuum) on 16 vCPUs, summing to 12 min.", "HSE06 single point with band energies (60 atoms, 4 k-points, bands at 2 k-points): 34 s on 32 vCPUs (Intel Xeon).", "HSE06 single point, 4 runs (cell with vacuum): from 49 s (60 atoms, 4 k-points) to 2.2 min (120 atoms, 2 k-points) on 16 vCPUs, summing to 5.7 min.", "Together these used 23 vCPU-hours.", "These runs were for 5 cuts of its faces together."]}}